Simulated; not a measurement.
{"formula": "AlPO4", "space_group": "I-4", "property": "second-order optical susceptibility", "method": {"name": "r²SCAN perturbation theory to third order, for the electrons at low frequency with the ions held", "program": "The DFT code, with our own scripts for the figures over directions", "known_error": "In our tests on 17 crystals with gaps over 1.5 eV in r²SCAN, a main entry was typically 15% from the one measured with infrared light and at worst 3 times it, in NaNO₂, and small entries were far rougher."}, "notes": ["The response has local fields but no excitons, and keeps r²SCAN's own gap, which is about 6.5 eV on its k-mesh, though a mesh can miss the band edges.", "d is half of χ⁽²⁾, in Voigt's notation with x, y and z along a, b and c. Symmetry, and Kleinman's at low frequency, gives the entries that aren't listed, and all change sign in the inverted crystal.", "A powder's d is Kurtz and Perry's root mean square over orientations, which ignores phase matching. The largest d is a size, without its sign.", "Miller's ratio is the powder's d over the cube of the mean linear susceptibility.", "The remaining notes are on the crystal's structure and ground state.", "A real form can lie above another if it is made at high pressure or temperature. DFT can also misrank two forms, as r²SCAN puts rutile above anatase, and hcp Co above bcc.", "The gap in r²SCAN is typically 20 to 30% too narrow, by our tests."], "caution": "The crystal's structure or ground state is in some doubt; see the notes after the results.", "structure": {"cell": {"a": 5.003, "c": 7.388}, "sites": [["Al", "2a", 0, 0, 0], ["P", "2c", 0, 0.5, 0.25], ["O", "8g", 0.0995, 0.2696, 0.1323]], "relaxed_in": "r²SCAN", "starting_structure": "a calculated one from the Materials Project"}, "values": {"powder_d_pm_per_V": 0.35, "largest_d_with_pump_and_harmonic_polarised_alike_pm_per_V": 0.48, "light_polarised_for_that_d": "at θ = 55° from z and φ = 35° from x", "d_pm_per_V": {"d14": 0.39, "d31": 0.14}, "refractive_indices_for_light_polarised": {"across c": 1.445, "along c": 1.448}, "miller_ratio_pm_per_V": 0.27}, "measured": ["Measured on AlPO4 (rhombohedral): refractive index 1.5247 (single crystal, at 589 nm, in the basal plane, 298 K).", "Measured on AlPO4 (phase not stated): refractive index 1.5334 (single crystal, at 600 nm, along c, 298 K).", "Measured on AlPO4 (phase not stated): refractive index 1.5088 (single crystal, at 1600 nm, in the basal plane, 298 K).", "Measured on AlPO4 (rhombohedral): refractive index 1.5116 (single crystal, at 2000 nm, along c, 298 K).", "Measured on AlPO4 (berlinite, P3121): refractive index 1.5161 (single crystal, at 1000 nm, in the basal plane).", "Measured on AlPO4 (phase not stated): refractive index 1.5465 (single crystal, at 400 nm, along c, 298 K)."], "ground_state": {"method": "r²SCAN", "program": "dft", "energy_above_hull_meV_per_atom": 7, "magnetic_order": "none"}, "notes_on_the_results": {"notes": ["The remaining notes are on the crystal's structure and ground state.", "The crystal lies 7 meV per atom above another structure of this formula, a measured one (COD 9010367) in space group P3_121."]}, "run_times": {"this_property": ["r²SCAN DFPT Raman tensors and χ⁽²⁾ with their ground state (6 atoms, 3×3×3 k-mesh, 5×5×5 k-mesh for the density and further k-points of its own for the field's response): 8 s on 16 vCPUs (AMD EPYC)."]}}